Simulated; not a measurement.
{"formula": "ScZrMn4", "space_group": "F-43m", "property": "plasma frequency and Fermi velocity", "method": {"name": "r²SCAN", "program": "The DFT code and BoltzTraP2 26.3.1", "known_error": "In our tests on 28 metals, its plasma frequencies missed the measured ones by 13% in the median and were mostly too high, most of all in the magnets Fe and FeSn, at 1.7 and 2.6 times the measured."}, "notes": ["BoltzTraP2 interpolated the bands from 320 irreducible k-points. The sums over the Fermi surface are at 300 K, without spin–orbit coupling, averaged over magnetic domains. The plasma frequency is Drude's, unscreened. All electrons are taken to have one mean free path λ, which isn't calculated. Correlations that make electrons heavier are left out.", "These are the figures of the magnetic order that is given, and can change much with that order.", "The remaining notes are on the crystal's structure and ground state.", "r²SCAN can give a metal moments that are too large, or that the real one lacks, and can choose the wrong order.", "r²SCAN's large moments on Mn made several metals' volumes over 5% too large in our tests."], "caution": "The crystal's structure or ground state is in some doubt; see the notes after the results.", "values": {"plasma_frequency_eV": 2.87, "rms_fermi_velocity_1e5_m_per_s": 2.73, "resistivity_times_mean_free_path_1e-16_ohm_m2": 17.3}, "structure": {"cell": {"a": 7.333}, "sites": [["Sc", "4a", 0, 0, 0], ["Zr", "4c", 0.25, 0.25, 0.25], ["Mn", "16e", 0.6251, 0.6251, 0.6251]], "relaxed_in": "r²SCAN", "starting_structure": "a calculated one from the Alexandria database"}, "ground_state": {"method": "r²SCAN", "program": "dft", "energy_above_hull_meV_per_atom": 30, "magnetic_order": "antiferromagnetic"}, "notes_on_the_results": {"notes": ["On their own k-mesh, these sums have 0.69 states per eV and atom at the Fermi level.", "The remaining notes are on the crystal's structure and ground state.", "In its magnetic order, a distortion strains the crystal by up to 2.4%, which is averaged out in the structure that is given."]}, "run_times": {"this_property": ["r²SCAN single point with band energies, 3 runs (6 atoms, 1,024 k-points, spin-polarised): from 23 s (bands at 125 k-points) to 35 s (bands at 320 k-points) on 16 vCPUs (AMD EPYC), summing to 88 s.", "BoltzTraP2, band interpolation and Boltzmann transport, 2 runs (6 atoms, 12 bands): 8 s (125 irreducible k-points) and 8 s (320 irreducible k-points) on 4 vCPUs (AMD EPYC).", "Together these used 25 vCPU-minutes."]}}